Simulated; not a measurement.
{"formula": "Cs2NiBrCl6", "space_group": "I4/mmm", "property": "Bader charges", "method": {"name": "r²SCAN+U+rVV10 (U = 2.4 eV on Ni), with Bader's analysis of the density", "program": "our DFT code", "known_error": "In our tests on over 100 crystals, our DFT code's and VASP's mean charges of an element differed by 0.01 e in the median, and by about 0.3 e at most, in perchlorates, where our DFT code's match a calculation with all the electrons."}, "notes": ["Sites are numbered by element in the order of the structure's list, and are given only where an element's atoms differ by 0.05 e or more.", "A Bader charge is not an oxidation state: in a salt it's usually smaller, and in an alloy it also counts how the atoms share the space.", "Our own script averages the atoms' charges, and gives any maximum of the density on a bond between two like atoms of a non-metal or metalloid to those atoms.", "The remaining notes are on the crystal's structure and ground state.", "In our tests on five chlorides and bromides, the gap in r²SCAN with a U was up to 1.5 eV too narrow.", "r²SCAN+U+rVV10 can choose the wrong magnetic order, or give one to a crystal that really has none."], "values": {"mean_charges_e": {"Cs": 0.89, "Ni": 1.14, "Br": 0.26, "Cl": -0.53}, "charges_of_unlike_sites_e": {"Cl1": -0.47, "Cl2": -0.56}, "mean_basin_volumes_Å3": {"Cs": 38.8, "Ni": 9.8, "Br": 25.9, "Cl": 29.8}}, "structure": {"cell": {"a": 7.615, "c": 10.08}, "sites": [["Cs", "4d", 0, 0.5, 0.25], ["Ni", "2a", 0, 0, 0], ["Br", "2b", 0, 0, 0.5], ["Cl", "4e", 0, 0, 0.2641], ["Cl", "8h", 0.2066, 0.2066, 0]], "relaxed_in": "r²SCAN+U+rVV10 (U = 2.4 eV on Ni)", "starting_structure": "a calculated one from the Alexandria database"}, "ground_state": {"method": "r²SCAN+U+rVV10", "program": "our DFT code", "energy_above_hull_meV_per_atom": 89, "magnetic_order": "antiferromagnetic"}, "notes_on_the_results": {"notes": ["The remaining notes are on the crystal's structure and ground state.", "The crystal's relaxation began in space group Pmmn with 20 atoms in the primitive cell, and ended within 0.03 Å of the higher symmetry of space group I4/mmm."]}, "run_times": {"this_property": ["Our DFT code, r²SCAN+U+rVV10 single point with Bader charges (20 atoms, 72 k-points, spin-polarised): 63 s on 16 vCPUs (Intel Xeon)."]}}